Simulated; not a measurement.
{"series": "Responses to fields and strains: Fluorite oxides with 2 Sr on cation sites and 2 anion vacancies, in a cell of 32 formula units, stress-free", "what_changes": "the host", "about": "These values are gathered from the members' own records, and the series may have further members that aren't given here. A pair of members is compared in the methods that have both. The methods disagree on it if two put it in opposite orders, each by more than any stated margin, and it's otherwise too close to tell if one is within that margin. Signs are counted likewise. A percentage is null where the mean size is within the margin. Agreement between methods doesn't show that they're right.", "quantities": [{"quantity": "the polar phase's mean static permittivity", "methods_and_checks": ["DFT, for one domain at 0 K, from structures that the learned potential PET-MAD proposed. Each functional has its own relaxations. Against measurements, the static permittivity of stress-free cells in r²SCAN+rVV10 had errors of −31 to +145% (8 values) in HfO2 and its alloys and −11 to +27% (6 values) in ZrO2 and its alloys."], "members": [{"member": "Hf0.5Zr0.5O2", "r²SCAN+rVV10": 23.2, "r²SCAN": 24.1, "PBEsol": 24.5, "LDA": 23.1, "HSE06": 23.4}, {"member": "HfO2", "r²SCAN+rVV10": 21.2, "r²SCAN": 22.0, "PBEsol": 22.5, "LDA": 21.2, "HSE06": 21.3}, {"member": "ZrO2", "r²SCAN+rVV10": 25.5, "r²SCAN": 26.6, "PBEsol": 26.8, "LDA": 25.2, "HSE06": 26.0}, {"member": "Hf0.75Zr0.25O2", "r²SCAN+rVV10": 22.0, "r²SCAN": 22.8, "PBEsol": 23.3, "LDA": 22.0, "HSE06": 22.2}, {"member": "Hf0.25Zr0.75O2", "r²SCAN+rVV10": 24.4, "r²SCAN": 25.4, "PBEsol": 25.7, "LDA": 24.1, "HSE06": 24.7}], "agreement": {"margin": 0.3, "all methods": {"on_each_member's_sign": {"agree": 5, "disagree": 0}, "on_each_pair's_order": {"agree": 10, "disagree": 0}}, "r²SCAN against r²SCAN+rVV10": {"on_each_member's_sign": {"agree": 5, "disagree": 0}, "on_each_pair's_order": {"agree": 10, "disagree": 0}, "mean_difference": 0.92, "mean_absolute_difference_as_percent_of_the_mean_size": 4.0, "mean_absolute_difference_in_changes_between_members_as_percent_of_their_mean_size": 7.3}, "PBEsol against r²SCAN+rVV10": {"on_each_member's_sign": {"agree": 5, "disagree": 0}, "on_each_pair's_order": {"agree": 10, "disagree": 0}, "mean_difference": 1.3, "mean_absolute_difference_as_percent_of_the_mean_size": 5.6, "mean_absolute_difference_in_changes_between_members_as_percent_of_their_mean_size": 0.0}, "LDA against r²SCAN+rVV10": {"on_each_member's_sign": {"agree": 5, "disagree": 0}, "on_each_pair's_order": {"agree": 10, "disagree": 0}, "mean_difference": -0.14, "mean_absolute_difference_as_percent_of_the_mean_size": 0.6, "mean_absolute_difference_in_changes_between_members_as_percent_of_their_mean_size": 8.2}, "HSE06 against r²SCAN+rVV10": {"on_each_member's_sign": {"agree": 5, "disagree": 0}, "on_each_pair's_order": {"agree": 10, "disagree": 0}, "mean_difference": 0.26, "mean_absolute_difference_as_percent_of_the_mean_size": 1.1, "mean_absolute_difference_in_changes_between_members_as_percent_of_their_mean_size": 8.2}}}, {"quantity": "the polar phase's e33, in C/m²", "methods_and_checks": ["DFT, for one domain at 0 K, from structures that the learned potential PET-MAD proposed. Each functional has its own relaxations. Signs are for an axis along the polarisation, as counted from the fluorite structure. This quantity wasn't checked against measurements in HfO2 or ZrO2."], "members": [{"member": "Hf0.5Zr0.5O2", "r²SCAN": -1.29, "PBEsol": -1.36, "HSE06": -1.22}, {"member": "HfO2", "r²SCAN": -1.26, "PBEsol": -1.3, "HSE06": -1.23}, {"member": "ZrO2", "r²SCAN": -1.37, "PBEsol": -1.45, "LDA": -1.73, "HSE06": -1.29}, {"member": "Hf0.75Zr0.25O2", "r²SCAN": -1.28, "PBEsol": -1.34, "HSE06": -1.22}, {"member": "Hf0.25Zr0.75O2", "r²SCAN": -1.35, "PBEsol": -1.41, "LDA": -1.67, "HSE06": -1.25}]}, {"quantity": "the polar phase's d33 with its plane clamped, in pm/V", "methods_and_checks": ["DFT, for one domain at 0 K, from structures that the learned potential PET-MAD proposed. Each functional has its own relaxations. Signs are for an axis along the polarisation, as counted from the fluorite structure. This quantity wasn't checked against measurements in HfO2 or ZrO2."], "members": [{"member": "Hf0.5Zr0.5O2", "r²SCAN": -3.72, "PBEsol": -4.04, "LDA": -4.55, "HSE06": -3.42}, {"member": "HfO2", "r²SCAN": -3.47, "PBEsol": -3.75, "LDA": -4.06, "HSE06": -3.34}, {"member": "ZrO2", "r²SCAN": -4.06, "PBEsol": -4.42, "LDA": -5.04, "HSE06": -3.69}, {"member": "Hf0.75Zr0.25O2", "r²SCAN": -3.61, "PBEsol": -3.94, "LDA": -4.38, "HSE06": -3.37}, {"member": "Hf0.25Zr0.75O2", "r²SCAN": -3.98, "PBEsol": -4.28, "LDA": -4.88, "HSE06": -3.57}]}, {"quantity": "the tetragonal phase's mean static permittivity", "methods_and_checks": ["DFT, for one domain at 0 K, from structures that the learned potential PET-MAD proposed. Each functional has its own relaxations. Against measurements, the static permittivity of stress-free cells in r²SCAN+rVV10 had errors of −31 to +145% (8 values) in HfO2 and its alloys and −11 to +27% (6 values) in ZrO2 and its alloys."], "members": [{"member": "Hf0.5Zr0.5O2", "note": "In every method the tetragonal cell has distorted with the cell's own period, and only 36 to 44% of the Hf and Zr that could have eight bonds keep them. That can halve its permittivity.", "r²SCAN+rVV10": 32.2, "r²SCAN": 32.6, "PBEsol": 33.9, "LDA": 34.2, "HSE06": 31.2}, {"member": "HfO2", "note": "In every method the tetragonal cell has distorted with the cell's own period, and only 27 to 40% of the Hf and Zr that could have eight bonds keep them. That can halve its permittivity. The tetragonal phase's ions don't respond linearly to fields of ±1 MV/cm in r²SCAN+rVV10, so its linear values may hold only for much smaller ones.", "r²SCAN+rVV10": 33.6, "r²SCAN": 29.9, "PBEsol": 32.4, "LDA": 35.3, "HSE06": 28.7}, {"member": "ZrO2", "r²SCAN+rVV10": 49.8, "r²SCAN": 70.9, "PBEsol": 52.1, "LDA": 38.2, "HSE06": 83.0}, {"member": "Hf0.75Zr0.25O2", "note": "In every method the tetragonal cell has distorted with the cell's own period, and only 31 to 40% of the Hf and Zr that could have eight bonds keep them. That can halve its permittivity. The tetragonal phase's ions don't respond linearly to fields of ±1 MV/cm in r²SCAN+rVV10, so its linear values may hold only for much smaller ones.", "r²SCAN+rVV10": 28.5, "r²SCAN": 30.2, "PBEsol": 31.5, "LDA": 39.7, "HSE06": 28.7}, {"member": "Hf0.25Zr0.75O2", "note": "In r²SCAN+rVV10 it's nearer to the cubic phase than to the tetragonal one. In every method the tetragonal cell has distorted with the cell's own period, and only 44 to 53% of the Hf and Zr that could have eight bonds keep them. That can halve its permittivity.", "r²SCAN+rVV10": 32.2, "r²SCAN": 32.7, "PBEsol": 34.2, "LDA": 34.9, "HSE06": 30.7}], "agreement": {"margin": 0.4, "all methods": {"on_each_member's_sign": {"agree": 5, "disagree": 0}, "on_each_pair's_order": {"agree": 3, "disagree": 7}}, "r²SCAN against r²SCAN+rVV10": {"on_each_member's_sign": {"agree": 5, "disagree": 0}, "on_each_pair's_order": {"agree": 6, "disagree": 2, "too_close_to_tell": 2}, "mean_difference": 4.0, "mean_absolute_difference_as_percent_of_the_mean_size": 15.5, "mean_absolute_difference_in_changes_between_members_as_percent_of_their_mean_size": 115.7}, "PBEsol against r²SCAN+rVV10": {"on_each_member's_sign": {"agree": 5, "disagree": 0}, "on_each_pair's_order": {"agree": 7, "disagree": 2, "too_close_to_tell": 1}, "mean_difference": 1.56, "mean_absolute_difference_as_percent_of_the_mean_size": 5.8, "mean_absolute_difference_in_changes_between_members_as_percent_of_their_mean_size": 20.5}, "LDA against r²SCAN+rVV10": {"on_each_member's_sign": {"agree": 5, "disagree": 0}, "on_each_pair's_order": {"agree": 4, "disagree": 4, "too_close_to_tell": 2}, "mean_difference": 1.2, "mean_absolute_difference_as_percent_of_the_mean_size": 16.6, "mean_absolute_difference_in_changes_between_members_as_percent_of_their_mean_size": 105.9}, "HSE06 against r²SCAN+rVV10": {"on_each_member's_sign": {"agree": 5, "disagree": 0}, "on_each_pair's_order": {"agree": 6, "disagree": 2, "too_close_to_tell": 2}, "mean_difference": 5.2, "mean_absolute_difference_as_percent_of_the_mean_size": 23.1, "mean_absolute_difference_in_changes_between_members_as_percent_of_their_mean_size": 177.0}}}, {"quantity": "the monoclinic phase's mean static permittivity", "methods_and_checks": ["DFT, for one domain at 0 K, from structures that the learned potential PET-MAD proposed. Each functional has its own relaxations. Against measurements, the static permittivity of stress-free cells in r²SCAN+rVV10 had errors of −31 to +145% (8 values) in HfO2 and its alloys and −11 to +27% (6 values) in ZrO2 and its alloys."], "members": [{"member": "Hf0.5Zr0.5O2", "r²SCAN+rVV10": 18.6, "r²SCAN": 19.1, "PBEsol": 19.5, "LDA": 18.4, "HSE06": 18.4}, {"member": "HfO2", "r²SCAN+rVV10": 17.6, "r²SCAN": 18.1, "PBEsol": 18.6, "LDA": 18.4, "HSE06": 17.5}, {"member": "ZrO2", "r²SCAN+rVV10": 20.8, "r²SCAN": 21.0, "PBEsol": 21.3, "LDA": 19.7, "HSE06": 20.2}, {"member": "Hf0.75Zr0.25O2", "r²SCAN+rVV10": 18.0, "r²SCAN": 18.4, "PBEsol": 18.9, "LDA": 17.9, "HSE06": 17.8}, {"member": "Hf0.25Zr0.75O2", "r²SCAN+rVV10": 19.2, "r²SCAN": 19.7, "PBEsol": 20.2, "LDA": 18.9, "HSE06": 19.1}], "agreement": {"margin": 0.2, "all methods": {"on_each_member's_sign": {"agree": 5, "disagree": 0}, "on_each_pair's_order": {"agree": 8, "disagree": 1, "too_close_to_tell": 1}}, "r²SCAN against r²SCAN+rVV10": {"on_each_member's_sign": {"agree": 5, "disagree": 0}, "on_each_pair's_order": {"agree": 10, "disagree": 0}, "mean_difference": 0.42, "mean_absolute_difference_as_percent_of_the_mean_size": 2.2, "mean_absolute_difference_in_changes_between_members_as_percent_of_their_mean_size": 9.2}, "PBEsol against r²SCAN+rVV10": {"on_each_member's_sign": {"agree": 5, "disagree": 0}, "on_each_pair's_order": {"agree": 10, "disagree": 0}, "mean_difference": 0.86, "mean_absolute_difference_as_percent_of_the_mean_size": 4.6, "mean_absolute_difference_in_changes_between_members_as_percent_of_their_mean_size": 14.5}, "LDA against r²SCAN+rVV10": {"on_each_member's_sign": {"agree": 5, "disagree": 0}, "on_each_pair's_order": {"agree": 8, "disagree": 1, "too_close_to_tell": 1}, "mean_difference": -0.18, "mean_absolute_difference_as_percent_of_the_mean_size": 2.7, "mean_absolute_difference_in_changes_between_members_as_percent_of_their_mean_size": 52.6}, "HSE06 against r²SCAN+rVV10": {"on_each_member's_sign": {"agree": 5, "disagree": 0}, "on_each_pair's_order": {"agree": 10, "disagree": 0}, "mean_difference": -0.24, "mean_absolute_difference_as_percent_of_the_mean_size": 1.3, "mean_absolute_difference_in_changes_between_members_as_percent_of_their_mean_size": 14.5}}}]}